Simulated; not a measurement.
{"formula": "PdRhO4", "space_group": "Fdd2", "property": "magnetic ground state among collinear orders", "method": {"name": "r²SCAN", "program": "dft", "known_error": "On oxides and halides that come out as metals without a U in our tests, it told rightly whether a magnet has a net moment or is an antiferromagnet in 25 of 44, and gave moments to 32 of 38 that have no magnetic order. Its competing phases and elements may have used any of our builds. Put on one zero, their energies agreed within 0.13 meV per atom in nine of ten, but about one magnetic run in fifty ended in another state."}, "notes": ["The moments are spins alone, and a site's is that within a sphere whose radius is about 0.4 of its atom's shortest bond. That holds only a third to three quarters of a 4d or 5d ion's spin.", "A label such as O1 counts that element's sites, in the structure's order.", "Without a U, r²SCAN can turn an insulating oxide or halide with moments into a metal.", "r²SCAN can give a metal moments that are too large, or that the real one lacks, and can choose the wrong order."], "caution": "Some of these results are doubtful; see the notes after them.", "values": {"magnetic_order": "ferromagnetic", "kind_of_order_is_decided_in_this_method": true, "net_moment_μB_per_formula_unit": 1.0, "magnetisation_T": 0.19, "site_moments_μB": {"Rh": 0.43, "O1": 0.16, "O2": 0.05}, "spin_polarisation_at_fermi_level_percent": -95, "whole_band_gap_of_the_insulating_spin_eV": 0.53, "list_of_orders_from_another_structure_or_filling": [{"order": "parallel spins", "energy_meV_per_magnetic_atom": 0}, {"order": "spins opposed in 1/4 of the Rh–Rh pairs at 3.55 Å, half at 5.48 Å and 3/4 at 7.31 Å", "energy_meV_per_magnetic_atom": 10.5}, {"order": "spins opposed in 1/4 of the Rh–Rh pairs at 3.55 Å, half at 5.48 Å and half at 7.31 Å", "energy_meV_per_magnetic_atom": 12.0}, {"order": "spins opposed in half of the Rh–Rh pairs at 3.55 Å, all at 5.48 Å and half at 7.31 Å", "energy_meV_per_magnetic_atom": 18.7}, {"order": "spins opposed in all of the Rh–Rh pairs at 3.55 Å, none at 5.48 Å and all at 7.31 Å (0.3 μB on Rh)", "energy_meV_per_magnetic_atom": 32}]}, "structure": {"cell": {"a": 8.789, "b": 9.223, "c": 6.163}, "sites": [["Pd", "8a", 0, 0, 0], ["Rh", "8a", 0, 0, 0.5], ["O", "16b", 0.1134, 0.0841, 0.7474], ["O", "16b", 0.1192, 0.0737, 0.2515]], "relaxed_in": "r²SCAN", "starting_structure": "a calculated one from the Alexandria database"}, "ground_state": {"method": "r²SCAN", "program": "dft", "energy_above_hull_meV_per_atom": 10}, "notes_on_the_results": {"notes": ["By their coarse meshes of k-points, the list's energies can be several meV off.", "The runs in the list of orders had another structure, spin state or filling of the orbitals than the ground state, so their energies don't measure the coupling of its spins.", "The polarisation is averaged over about 0.1 eV, and is negative since it favours the minority spin.", "The crystal's relaxation began in space group I4_1md with 12 atoms in the primitive cell, and didn't keep that symmetry.", "This is the lowest state found from 12 collinear starts. The list's distances and energies, per Rh, are from rougher runs with fewer k-points, on the structure to which parallel spins first relaxed. With the two compared states relaxed and with the full k-points, the best other state of short period (spins opposed in all of the pairs at 3.55 Å, none at 5.48 Å and all at 7.31 Å) lies 30 meV per Rh higher. An order that turns over less often, as with two layers up and two down, or unevenly, as with one spin in four, lies closer to parallel spins, at +15.4 meV per Rh with the full k-points, but isn't counted as the best other state. The list leaves out further states, from +23 up.", "Parallel spins gain 96 meV per Rh by a distortion that changes the crystal's symmetry, to which an opposed order led.", "Another order, which lay 10.5 meV per Rh above parallel spins in the rougher runs, has no final run on this state's structure. So their lead may be smaller.", "It is a half-metal, with its gap in the majority spin.", "The ground state leaves out spin–orbit coupling, which is strong on Rh, and can change or remove the moments, and with them the order and any gap."]}}